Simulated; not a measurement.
{"formula": "NbIr3", "space_group": "P6_3/mmc", "property": "electric field gradients and quadrupole couplings", "method": {"name": "r²SCAN", "program": "dft", "known_error": "These runs use's own PAW data, which differ from the ground state's."}, "notes": ["The gradients are for atoms at rest. Vzz is the tensor's principal value of largest size. A coupling is the size of eQVzz/h, for the isotope's tabulated quadrupole moment Q (Stone, IAEA, INDC(NDS)-0833, 2021).", "Spin–orbit coupling is left out, which can move the gradients at and beside Ir. In our tests it moved some heavy elements' by next to nothing, and Bi's in Bi₂Se₃ by over half."], "caution": "Some of these results are doubtful; see the notes after them.", "values": {"sites": {"Nb": {"Vzz_1e21_V_per_m2": -3.13, "asymmetry": 0.0, "isotope": "93Nb", "quadrupole_coupling_size_MHz": 24.2, "highest_NQR_line_MHz": 4.03}, "Ir": {"Vzz_1e21_V_per_m2": -10.4, "asymmetry": 0.55, "Vzz_axis": "along c", "isotope": "191Ir", "quadrupole_coupling_size_MHz": 205, "highest_NQR_line_MHz": 107}}}, "structure": {"cell": {"a": 5.545, "c": 4.453}, "sites": [["Nb", "2c", "1/3", "2/3", 0.25], ["Ir", "6h", 0.836, 0.672, 0.25]], "relaxed_in": "r²SCAN", "starting_structure": "a calculated one from the Materials Project"}, "ground_state": {"method": "r²SCAN", "program": "dft", "energy_above_hull_meV_per_atom": 7, "magnetic_order": "none"}, "notes_on_the_results": {"notes": ["By Löwdin's projections in the DFT code, Ir's d orbitals hold 7.87 electrons, and dxy + dx²−y² − (dxz + dyz)/2 − dz² is 0.00, with z along the axis of Vzz. These counts move charge from anions to cations, so they compare only between sites with like neighbours, and to about 0.03 electron. A positive imbalance makes Vzz more positive, but uneven p orbitals, which aren't counted, often outweigh it.", "The gradient at Ir is less sure than the known error says.", "At Nb, a coarser mesh of k-points may change the gradient by up to a quarter, or by 0.04 × 10²¹ V/m² where it is small.", "The remaining notes are on the crystal's structure and ground state.", "The crystal lies 7 meV per atom above another structure of this formula, one built by analogy with a form of NbRh₃, in space group P6_3/mmc too but with its atoms arranged differently."]}, "run_times": {"this_property": ["r²SCAN single point with electric field gradients (8 atoms, 4,050 k-points): 38 s on 4 vCPUs (Intel Xeon).", "r²SCAN single point with electric field gradients on a coarser k-mesh as a check (8 atoms, 2,016 k-points): 38 s on 4 vCPUs (Intel Xeon).", "r²SCAN single point (8 atoms, 891 k-points): 13 s on 4 vCPUs (AMD EPYC).", "Together these used 5.9 vCPU-minutes."]}}